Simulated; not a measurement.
{"subject": "Diffusion of Hf along the coincidence interface of Cu(111) with Ta-terminated WC-type TaN(0001)", "series": ["Solutes and the host's own atoms diffusing along the coincidence interface of Cu(111) with Ta-terminated WC-type TaN(0001), in which the moving element changes", "Diffusion of Hf along interfaces of Cu (fcc), in which the liner or cap changes"], "method": "Plane-wave PAW r²SCAN, at a cutoff of 510 eV, with no spin–orbit coupling, zero-point energy, tunnelling or entropy. The periodic cell has 147 sites and one defect, 8.8 Å from its images. Its size is fixed, as are the atoms at its second interface, 14.7 Å away through the Cu and 11.0 Å on the other side. The perfect crystal's cell has 108 sites, and meshes that are about as dense. A learned potential proposed the defect's forms and the hops between them, some of several atoms at once, from 4.5 Å into the Cu, where heights are negative, to 1.0 Å beyond the interface. The guest wasn't tried on the sites of the TaN or inside that, where it may lie lower. An optimiser of ours then relaxed on r²SCAN's forces the forms that might be lowest, and the forms and saddles of the lowest routes, aiming at 0.03 eV/Å, on 6 k-points and with a Gaussian smearing of 0.25 eV. Those runs had no spin. It passed by those of the host's hops that the potential, corrected by the case's DFT results, put about 0.3 eV or more under their route's top. For some lesser hop it found only a path that stays under the route's top, and no saddle. Hops in which atoms pass from site to site in a ring round the cell were left out. Each relaxed hop was traced from end to end, in steps that move no atom by more than about 1 Å, so a short one may have no points but its ends and its top. No frequencies were calculated. Each energy is a single point on 33 k-points, with a search for lower electronic states, extrapolated from a smearing of 0.15 eV. There the program solves a few k-points and interpolates to the rest, and the search's trials take a coarser mesh. The other methods are such single points on r²SCAN's deciding structures, on 33 k-points, scaled to their own volume of Cu: PBEsol (480 eV, lengths × 0.9964) and RPBE (480 eV, lengths × 1.0269). Lengths, charges and moments are r²SCAN's. A route is a chain of hops that carries Hf on without end, at least partly along the named direction, and its migration barrier is its highest point over that defect's lowest form. A guest and its vacancy or extra atom travel together, within about half the cell's width, so routes on which they part are left out. Each activation energy counts from the lowest state in its own cell, so where the interface binds the mover it can have a higher one than the crystal and still carry more. An activation energy adds the cost of forming that defect from the lowest state of Hf in the same cell, with the host's atoms taken from or given to the perfect crystal.", "known_errors": "In random cases without a gap, a second search, twice as hard and on another potential, changed the easiest direction's value by 0.03 eV on average (2% of the mean value), and by over 0.1 eV in 4 of 32, and the other direction's by 0.02 eV on average (1% of the mean value), and by over 0.1 eV in 3 of 32. In tests, mostly of metals' grain boundaries, a new search in a cell of about twice the area changed the easiest direction's value by 0.15 eV on average (8% of the mean value), and by over 0.1 eV in 7 of 12, and the other direction's by 0.13 eV on average (6% of the mean value), and by over 0.1 eV in 3 of 11. One ordered boundary or interface at 0 K isn't a real one, which is more disordered and has many routes.", "lab_check": "This sort missed its lab check, of activation energies along wires' interfaces. Differences between liners or caps were off by 0.39 eV, or 128% of their measured size. Real liners and caps are often amorphous, and ours are crystals.", "clean_interface": {"method": "r²SCAN", "surface_cells_of_wire_and_partner": [4, 3], "angle_between_their_shortest_lattice_vectors_deg": 30.0, "wire_strain_percent": 0, "partner_principal_strains_percent": [-0.6, -0.6], "wire_thickness_A": 14.7, "partner_thickness_A": 11.0, "wire_atoms_in_a_full_layer": 12, "wire_atoms_added_at_the_interface": 0, "wires_outer_layers": [{"atoms": 12, "spacing_from_the_partners_first_layer_A": 2.31}], "pairs_across_the_interface": {"Cu-N": {"shortest_A": 3.84}, "Cu-Ta": {"shortest_A": 2.54, "within_3.62_A": {"pairs_per_nm2": 54.2, "mean_A": 2.9}}}, "work_of_separation_J_m2": 3.86, "work_of_parting_one_layer_within_the_wire_J_m2": 3.1, "found_by": "learned potentials' searches over translations and the number of the wire's atoms, with the lowest forms relaxed in r²SCAN. The orientation and termination were chosen, and the interface was kept sharp."}, "doubts": ["Some of these results are doubtful; see the notes after them."], "in_the_perfect_crystal": [{"defect": "Hf on a site", "searched": {"PET-MAD": {"starts": 5, "forms": 1}, "r²SCAN": {"forms": 1}}, "forms": [{"form": "A", "Hf": {"neighbours_A": {"Cu": [2.62, 2.62, 2.62, 2.62, 2.62, 2.62, 2.62, 2.62, 2.62, 2.62, 2.62, 2.62]}, "next_atom_beyond_those_A": 3.56, "Voronoi_volume_A3": 12.7, "from_the_nearest_Cu_site_A": 0.0, "Bader_charge_e": 1.55}, "over_the_lowest_form_eV": {"r²SCAN": 0.0}}], "lowest_form_over_the_lowest_state_of_Hf_here_eV": {"r²SCAN": 0.0, "PBEsol": 0.0, "RPBE": 0.0}}, {"defect": "Hf in place of Cu, with one Cu vacancy", "searched": {"PET-MAD": {"starts": 20, "forms": 6, "paths": 10}, "r²SCAN": {"forms": 2, "paths": 2, "further_tops_looked_at": 1}}, "forms": [{"form": "A", "Hf": {"neighbours_A": {"Cu": [2.57, 2.57, 2.57, 2.57, 2.62, 2.62, 2.71, 2.71, 2.71, 2.71, 2.78]}, "next_atom_beyond_those_A": 3.29, "Voronoi_volume_A3": 14.3, "from_the_nearest_Cu_site_A": 0.28, "Bader_charge_e": 1.59}, "emptiest_Cu_site_before_it_was_emptied": {"neighbours_A": {"Cu": [2.53, 2.53, 2.53, 2.53, 2.53, 2.53, 2.53, 2.53, 2.53, 2.53, 2.53, 2.53]}, "next_atom_beyond_those_A": 3.58, "Voronoi_volume_A3": 11.4}, "nearest_atom_to_that_site_now_A": 2.24, "Hf_to_that_A": 2.24, "over_the_lowest_form_eV": {"r²SCAN": 0.0}}, {"form": "B", "Hf": {"neighbours_A": {"Cu": [2.61, 2.62, 2.62, 2.62, 2.62, 2.62, 2.62, 2.63, 2.63, 2.63, 2.63, 2.63]}, "next_atom_beyond_those_A": 3.55, "Voronoi_volume_A3": 12.8, "from_the_nearest_Cu_site_A": 0.02, "Bader_charge_e": 1.55}, "emptiest_Cu_site_before_it_was_emptied": {"neighbours_A": {"Cu": [2.53, 2.53, 2.53, 2.53, 2.53, 2.53, 2.53, 2.53, 2.53, 2.53, 2.53, 2.53]}, "next_atom_beyond_those_A": 3.58, "Voronoi_volume_A3": 11.4}, "nearest_atom_to_that_site_now_A": 2.43, "Hf_to_that_A": 4.36, "over_the_lowest_form_eV": {"r²SCAN": 0.16}}], "lowest_form_over_the_lowest_state_of_Hf_here_eV": {"r²SCAN": 0.95, "PBEsol": 1.04, "RPBE": 0.87}, "main_hops": [{"hop": 1, "between_forms": ["A", "A"], "atoms_that_move_A": [["Hf", 1.96]], "Hf_at_the_top": {"neighbours_A": {"Cu": [2.48, 2.49, 2.49, 2.49, 2.79, 2.79, 2.79, 2.79]}, "next_atom_beyond_those_A": 3.27, "Voronoi_volume_A3": 15.6, "Bader_charge_e": 1.63}, "top_over_its_two_ends_eV": {"r²SCAN": [0.41, 0.41]}, "top_over_the_lowest_form_eV": {"r²SCAN": 0.41}}, {"hop": 2, "between_forms": ["A", "B"], "atoms_that_move_A": [["Cu", 2.41]], "Cu_at_the_top": {"neighbours_A": {"Cu": [2.33, 2.34, 2.34, 2.35]}, "next_atom_beyond_those_A": 2.68, "Voronoi_volume_A3": 14.4, "Bader_charge_e": 0.01}, "top_over_its_two_ends_eV": {"r²SCAN": [0.69, 0.53]}, "top_over_the_lowest_form_eV": {"r²SCAN": 0.69}}], "lowest_route_in_any_direction": {"hops_in_a_repeat": 7, "repeat_A": 2.53, "highest_hop": 2, "migration_barrier_eV": {"r²SCAN": 0.69, "PBEsol": 0.7, "RPBE": 0.58}}}, {"defect": "Hf as an interstitial, or on a site beside an interstitial Cu atom", "not_calculated": "The learned potential put this defect's forms, and any routes that it found, over 1 eV above another's."}], "at_the_interface": [{"defect": "Hf on a site", "searched": {"PET-MAD": {"starts": 20, "forms": 4}, "r²SCAN": {"forms": 3}}, "forms": [{"form": "A", "Hf": {"height_A": -1.25, "neighbours_A": {"Cu": [2.51, 2.56, 2.63, 2.65, 2.65, 2.66, 2.66, 2.67, 2.68], "Ta": [2.7]}, "next_atom_beyond_those_A": 3.22, "Voronoi_volume_A3": 14.1, "from_the_nearest_Cu_site_A": 0.18, "Bader_charge_e": 1.37}, "over_the_lowest_form_eV": {"r²SCAN": 0.0}}, {"form": "B", "Hf": {"height_A": -3.22, "neighbours_A": {"Cu": [2.58, 2.58, 2.58, 2.63, 2.64, 2.64, 2.64, 2.64, 2.64, 2.64, 2.64, 2.65]}, "next_atom_beyond_those_A": 3.55, "Voronoi_volume_A3": 12.8, "from_the_nearest_Cu_site_A": 0.02, "Bader_charge_e": 1.54}, "over_the_lowest_form_eV": {"r²SCAN": 0.03}}], "lowest_form_over_the_lowest_state_of_Hf_here_eV": {"r²SCAN": 0.0, "PBEsol": 0.0, "RPBE": 0.0}}, {"defect": "Hf in place of Cu, with one Cu vacancy", "searched": {"PET-MAD": {"starts": 96, "forms": 56, "paths": 92}, "r²SCAN": {"forms": 12, "paths": 6, "further_tops_looked_at": 8}}, "forms": [{"form": "A", "Hf": {"height_A": -2.81, "neighbours_A": {"Cu": [2.59, 2.6, 2.61, 2.63, 2.63, 2.67, 2.71, 2.74, 2.8, 2.8, 2.82, 2.88, 2.91, 2.91]}, "next_atom_beyond_those_A": 3.74, "Voronoi_volume_A3": 13.7, "from_the_nearest_Cu_site_A": 0.46, "Bader_charge_e": 1.63}, "emptiest_Cu_site_before_it_was_emptied": {"height_A": -1.12, "neighbours_A": {"Cu": [2.36, 2.36, 2.36, 2.57, 2.57, 2.57, 2.7, 2.7, 2.7], "Ta": [2.82, 2.82, 2.82]}, "next_atom_beyond_those_A": 3.6, "Voronoi_volume_A3": 12.3}, "nearest_atom_to_that_site_now_A": 1.45, "Hf_to_that_A": 4.06, "host_atoms_well_off_their_sites": 3, "over_the_lowest_form_eV": {"r²SCAN": 0.0}}, {"form": "B", "Hf": {"height_A": -2.81, "neighbours_A": {"Cu": [2.59, 2.61, 2.61, 2.63, 2.64, 2.67, 2.72, 2.72, 2.79, 2.79, 2.85, 2.88, 2.89, 2.92]}, "next_atom_beyond_those_A": 3.75, "Voronoi_volume_A3": 13.7, "from_the_nearest_Cu_site_A": 0.45, "Bader_charge_e": 1.63}, "emptiest_Cu_site_before_it_was_emptied": {"height_A": -1.16, "neighbours_A": {"Cu": [2.36, 2.48, 2.54, 2.54, 2.54, 2.55, 2.55, 2.61, 2.7], "Ta": [2.54]}, "next_atom_beyond_those_A": 3.12, "Voronoi_volume_A3": 12.6}, "nearest_atom_to_that_site_now_A": 1.35, "Hf_to_that_A": 3.56, "host_atoms_well_off_their_sites": 8, "over_the_lowest_form_eV": {"r²SCAN": 0.02}}, {"form": "C", "Hf": {"height_A": -1.27, "neighbours_A": {"Cu": [2.46, 2.63, 2.69, 2.72, 2.76, 2.78, 2.79, 2.79, 3.16], "Ta": [2.76, 3.02]}, "next_atom_beyond_those_A": 3.32, "Voronoi_volume_A3": 15.7, "from_the_nearest_Cu_site_A": 0.7, "Bader_charge_e": 1.41}, "emptiest_Cu_site_before_it_was_emptied": {"height_A": -1.16, "neighbours_A": {"Cu": [2.36, 2.48, 2.54, 2.54, 2.54, 2.55, 2.55, 2.61, 2.7], "Ta": [2.54]}, "next_atom_beyond_those_A": 3.12, "Voronoi_volume_A3": 12.6}, "nearest_atom_to_that_site_now_A": 1.33, "Hf_to_that_A": 2.02, "host_atoms_well_off_their_sites": 3, "over_the_lowest_form_eV": {"r²SCAN": 0.41}}, {"form": "D", "Hf": {"height_A": -1.25, "neighbours_A": {"Cu": [2.51, 2.64, 2.64, 2.64, 2.66, 2.66, 2.83, 3.02, 3.03], "Ta": [2.88, 2.89]}, "next_atom_beyond_those_A": 3.44, "Voronoi_volume_A3": 16.2, "from_the_nearest_Cu_site_A": 0.83, "Bader_charge_e": 1.41}, "emptiest_Cu_site_before_it_was_emptied": {"height_A": -1.16, "neighbours_A": {"Cu": [2.36, 2.48, 2.54, 2.54, 2.54, 2.55, 2.55, 2.61, 2.7], "Ta": [2.54]}, "next_atom_beyond_those_A": 3.12, "Voronoi_volume_A3": 12.6}, "nearest_atom_to_that_site_now_A": 1.54, "Hf_to_that_A": 1.54, "over_the_lowest_form_eV": {"r²SCAN": 0.51}}, {"form": "E", "Hf": {"height_A": -1.22, "neighbours_A": {"Cu": [2.58, 2.59, 2.6, 2.62, 2.63, 2.64, 2.83, 2.84, 2.86], "Ta": [2.95, 2.96, 2.96]}, "next_atom_beyond_those_A": 3.5, "Voronoi_volume_A3": 14.7, "from_the_nearest_Cu_site_A": 0.09}, "emptiest_Cu_site_before_it_was_emptied": {"height_A": -1.12, "neighbours_A": {"Cu": [2.36, 2.36, 2.36, 2.57, 2.57, 2.57, 2.7, 2.7, 2.7], "Ta": [2.82, 2.82, 2.82]}, "next_atom_beyond_those_A": 3.6, "Voronoi_volume_A3": 12.3}, "nearest_atom_to_that_site_now_A": 1.4, "Hf_to_that_A": 5.04, "host_atoms_well_off_their_sites": 6, "over_the_lowest_form_eV": {"r²SCAN": 0.58}}, {"form": "F", "Hf": {"height_A": -1.25, "neighbours_A": {"Cu": [2.53, 2.57, 2.59, 2.61, 2.66, 2.7, 2.72, 2.82], "Ta": [2.75, 3.03]}, "next_atom_beyond_those_A": 3.28, "Voronoi_volume_A3": 15.6, "from_the_nearest_Cu_site_A": 0.55, "Bader_charge_e": 1.39}, "emptiest_Cu_site_before_it_was_emptied": {"height_A": -1.16, "neighbours_A": {"Cu": [2.36, 2.48, 2.54, 2.54, 2.54, 2.55, 2.55, 2.61, 2.7], "Ta": [2.54]}, "next_atom_beyond_those_A": 3.12, "Voronoi_volume_A3": 12.6}, "nearest_atom_to_that_site_now_A": 2.07, "Hf_to_that_A": 2.07, "over_the_lowest_form_eV": {"r²SCAN": 0.61}}], "main_hops": [{"hop": 1, "between_forms": ["C", "F"], "atoms_that_move_A": [["Hf", 1.5], ["Cu", 1.18], ["Cu", 0.93]], "Hf_at_the_top": {"height_A": -1.27, "neighbours_A": {"Cu": [2.45, 2.6, 2.65, 2.71, 2.78, 2.95, 2.97, 3.15], "Ta": [2.79, 3.05]}, "next_atom_beyond_those_A": 3.18, "Voronoi_volume_A3": 16.8, "Bader_charge_e": 1.4}, "top_over_its_two_ends_eV": {"r²SCAN": [0.36, 0.16]}, "top_over_the_lowest_form_eV": {"r²SCAN": 0.77}}, {"hop": 2, "between_forms": ["one that isn't listed", "F"], "atoms_that_move_A": [["Cu", 2.4], ["Cu", 1.84], ["Cu", 0.85], ["Hf", 0.83]], "Hf_at_the_top": {"height_A": -1.25, "neighbours_A": {"Cu": [2.55, 2.57, 2.61, 2.67, 2.67, 2.7, 2.71, 2.8, 3.18], "Ta": [2.79, 3.0]}, "next_atom_beyond_those_A": 3.26, "Voronoi_volume_A3": 15.5, "Bader_charge_e": 1.42}, "top_over_the_lowest_form_eV": {"r²SCAN": 0.79}}, {"hop": 3, "between_forms": ["one that isn't listed", "one that isn't listed"], "atoms_that_move_A": [["Cu", 2.67], ["Cu", 0.82]], "Cu_at_the_top": {"height_A": -1.33, "neighbours_A": {"Cu": [2.23, 2.36, 2.38, 2.4, 2.4, 2.66, 2.73], "Ta": [2.55]}, "next_atom_beyond_those_A": 3.08, "Voronoi_volume_A3": 12.8, "Bader_charge_e": -0.21}, "top_over_the_lowest_form_eV": {"r²SCAN": 0.85}}, {"hop": 4, "between_forms": ["D", "E"], "atoms_that_move_A": [["Cu", 1.86], ["Cu", 1.75], ["Cu", 1.25], ["Cu", 1.2], ["Cu", 1.12], ["Cu", 0.88], ["Cu", 0.86], ["Hf", 0.83]], "Hf_at_the_top": {"height_A": -1.24, "neighbours_A": {"Cu": [2.55, 2.57, 2.59, 2.64, 2.64, 2.69, 2.76, 2.9], "Ta": [2.84, 2.96, 3.16]}, "next_atom_beyond_those_A": 3.29, "Voronoi_volume_A3": 15.4, "Bader_charge_e": 1.43}, "top_over_its_two_ends_eV": {"r²SCAN": [0.38, 0.3]}, "top_over_the_lowest_form_eV": {"r²SCAN": 0.88}}], "lowest_route_along_[-101]": {"hops_in_a_repeat": 14, "repeat_A": {"[-101]": 2.53, "[1-21]": 4.38}, "highest_hop": 4, "migration_barrier_eV": {"r²SCAN": 0.88, "PBEsol": 0.95, "RPBE": 0.74}}, "lowest_route_along_[1-21]": {"hops_in_a_repeat": 14, "repeat_A": {"[-101]": 2.53, "[1-21]": 4.38}, "highest_hop": 4, "migration_barrier_eV": {"r²SCAN": 0.88, "PBEsol": 0.95, "RPBE": 0.74}}}, {"defect": "Hf as an interstitial, or on a site beside an interstitial Cu atom", "no_result": "No form of it was relaxed at the interface in an otherwise unchanged host."}], "result": {"in the perfect crystal": {"carried_in_r²SCAN_by": "Hf in place of Cu, with one Cu vacancy", "activation_energy_eV": {"r²SCAN": 1.64, "PBEsol": 1.75, "RPBE": 1.45}}, "along [-101]": {"carried_in_r²SCAN_by": "Hf in place of Cu, with one Cu vacancy", "activation_energy_eV": {"r²SCAN": 0.94, "PBEsol": 1.05, "RPBE": 0.82}}, "along [1-21]": {"carried_in_r²SCAN_by": "Hf in place of Cu, with one Cu vacancy", "activation_energy_eV": {"r²SCAN": 0.94, "PBEsol": 1.05, "RPBE": 0.82}}, "segregation_energy_eV_negative_if_bound": {"r²SCAN": -0.16, "PBEsol": -0.1, "RPBE": -0.27}, "easiest_top_over_the_lowest_state_in_the_perfect_crystal_eV": {"r²SCAN": 0.79, "PBEsol": 0.95, "RPBE": 0.55}, "easiest_direction_less_the_perfect_crystal_eV": {"r²SCAN": -0.7, "PBEsol": -0.69, "RPBE": -0.63}, "agreement": "The methods agree on the sign. In r²SCAN, PBEsol and RPBE the activation energy is lower along the interface. They span 0.07 eV, or 10% of the largest.", "with_the_segregation_energy_counted": {"about": "That difference plus the segregation energy is the change in the activation energy of the flux of Hf, while it's dilute and in equilibrium with the perfect crystal. A strongly bound one soon fills its sites, and then gains less.", "easiest_direction_less_the_perfect_crystal_eV": {"r²SCAN": -0.86, "PBEsol": -0.79, "RPBE": -0.9}, "agreement": "The methods agree on the sign. In r²SCAN, PBEsol and RPBE that flux has a lower activation energy along the interface. They span 0.11 eV, or 12% of the largest."}, "log10_rates": {"about": "The common logarithm of (kT/h) exp(−E/kT), per second, with that activation energy as E. The prefactor is assumed, and entropies and correlation are left out, so it may be off by a few powers of ten.", "at_100_C": {"easiest direction": {"r²SCAN": 0.2, "PBEsol": -1.3, "RPBE": 1.8, "spread": 3.1}, "perfect crystal": {"r²SCAN": -9.3, "PBEsol": -10.7, "RPBE": -6.7, "spread": 4.0}}, "at_400_C": {"easiest direction": {"r²SCAN": 6.1, "PBEsol": 5.3, "RPBE": 7.0, "spread": 1.7}, "perfect crystal": {"r²SCAN": 0.9, "PBEsol": 0.0, "RPBE": 2.3, "spread": 2.3}}}}, "structures": {"of": "Hf in place of Cu, with one Cu vacancy, at the interface, relaxed in r²SCAN", "cell_A": [[7.5849, 4.3791, 0.0], [-7.5849, 4.3791, 0.0], [0.0, 0.0, 25.7241]], "interface_at_z_A": 12.86, "symbols": "N N N Ta Ta Ta N N N Ta Ta Ta N N N Ta Ta Ta Cu Cu Cu Cu Cu Cu Cu Cu Cu Cu Cu Cu Ta Ta Ta N N N Ta Ta Ta N N N Ta Ta Ta Ta Ta Ta N N N Ta Ta Ta N N N Ta Ta Ta Ta Ta Ta N N N Ta Ta Ta N N N Ta Ta Ta Cu Cu Cu Cu Cu Cu Cu Cu Cu Cu Cu Cu Cu Cu Cu Cu Cu Cu Cu Cu Cu Cu Cu Cu Cu Cu Cu Cu Cu Cu Cu Cu Cu Cu Cu Cu Cu Cu Cu Cu Cu Cu Cu Cu Cu Cu Cu Cu Cu Cu Cu Cu Cu Cu Cu Cu Cu Cu Cu Cu Cu Cu Cu Cu Cu Cu Cu Cu Cu Cu Hf", "lowest_form_A": [[2.48, 4.38, 21.23], [2.49, 1.46, 21.23], [-0.05, 2.93, 21.23], [1.62, 0.02, 22.7], [4.19, 1.46, 22.7], [1.63, 2.9, 22.7], [-0.05, 8.76, 21.23], [-0.04, 5.84, 21.23], [-2.58, 7.31, 21.23], [-0.9, 4.4, 22.7], [1.66, 5.84, 22.7], [-0.9, 7.28, 22.7], [5.01, 8.76, 21.23], [5.01, 5.84, 21.23], [2.48, 7.31, 21.23], [4.15, 4.4, 22.7], [6.72, 5.84, 22.7], [4.15, 7.28, 22.7], [0.8, 1.46, 24.98], [-0.38, 3.5, 25.01], [2.15, 3.8, 25.01], [3.15, 1.46, 25.01], [-1.73, 5.84, 24.98], [-2.91, 7.88, 25.01], [-0.38, 8.18, 25.01], [0.62, 5.84, 25.01], [3.32, 5.84, 24.98], [2.14, 7.88, 25.01], [4.68, 8.18, 25.01], [5.68, 5.84, 25.01], [1.64, -0.04, 13.99], [4.2, 1.46, 14.05], [1.66, 2.9, 13.93], [2.48, 4.37, 15.48], [2.48, 1.44, 15.46], [-0.04, 2.92, 15.44], [1.64, -0.0, 16.9], [4.16, 1.46, 16.92], [1.64, 2.91, 16.89], [5.01, -0.0, 18.36], [2.48, 1.46, 18.35], [-0.04, 2.92, 18.35], [1.64, 0.0, 19.8], [4.16, 1.46, 19.8], [1.64, 2.92, 19.8], [-0.89, 4.4, 14.02], [1.65, 5.83, 14.06], [-0.9, 7.28, 14.03], [-0.06, 8.76, 15.46], [-0.05, 5.84, 15.5], [-2.58, 7.3, 15.5], [-0.89, 4.37, 16.91], [1.64, 5.83, 16.92], [-0.89, 7.3, 16.91], [2.48, 4.37, 18.36], [-0.05, 5.84, 18.36], [-2.58, 7.3, 18.36], [-0.89, 4.38, 19.8], [1.64, 5.84, 19.81], [-0.89, 7.3, 19.8], [4.16, 4.38, 14.04], [6.67, 5.86, 13.95], [4.16, 7.29, 14.04], [5.01, 8.75, 15.5], [5.01, 5.84, 15.49], [2.48, 7.29, 15.5], [4.17, 4.38, 16.92], [6.7, 5.84, 16.89], [4.17, 7.3, 16.92], [7.54, 4.38, 18.35], [5.01, 5.84, 18.36], [2.48, 7.3, 18.36], [4.17, 4.38, 19.81], [6.7, 5.84, 19.8], [4.17, 7.3, 19.81], [2.03, 0.72, 1.38], [0.83, 2.93, 1.38], [3.32, 2.94, 1.36], [4.57, 0.78, 1.37], [3.32, 0.04, 3.44], [2.06, 2.22, 3.45], [-0.46, 2.23, 3.45], [0.78, 0.04, 3.45], [0.8, 1.51, 5.54], [-0.47, 3.7, 5.51], [2.05, 3.69, 5.53], [3.32, 1.51, 5.52], [2.06, 0.8, 7.64], [0.77, 2.99, 7.66], [3.32, 2.98, 7.6], [4.59, 0.77, 7.55], [3.36, -0.02, 9.63], [-0.57, 2.2, 9.79], [0.79, -0.0, 9.73], [2.34, 4.64, 11.84], [3.14, 0.77, 11.86], [0.66, 1.14, 11.87], [0.06, 3.54, 11.78], [-0.49, 5.1, 1.37], [-1.7, 7.31, 1.37], [0.79, 7.32, 1.36], [2.04, 5.17, 1.37], [0.79, 4.42, 3.44], [-0.47, 6.6, 3.43], [-3.0, 6.6, 3.43], [-1.74, 4.41, 3.43], [-1.74, 5.88, 5.48], [-3.01, 8.07, 5.48], [-0.48, 8.09, 5.5], [0.79, 5.9, 5.5], [-0.47, 5.19, 7.55], [-1.74, 7.36, 7.52], [0.79, 7.37, 7.57], [2.05, 5.16, 7.58], [0.76, 4.59, 9.69], [-0.52, 6.69, 9.61], [-2.93, 6.56, 9.59], [-1.67, 4.43, 9.6], [-0.99, 8.26, 11.69], [0.46, 6.22, 11.8], [-1.82, 5.78, 11.74], [-3.44, 7.47, 11.79], [4.56, 5.1, 1.37], [3.36, 7.32, 1.37], [5.85, 7.32, 1.36], [7.1, 5.17, 1.37], [5.85, 4.41, 3.42], [4.59, 6.59, 3.43], [2.06, 6.61, 3.43], [3.3, 4.41, 3.43], [3.31, 5.88, 5.48], [2.05, 8.09, 5.5], [4.59, 8.07, 5.5], [5.86, 5.88, 5.5], [4.58, 5.18, 7.52], [3.3, 7.35, 7.54], [5.85, 7.35, 7.57], [7.13, 5.18, 7.6], [5.79, 4.46, 9.55], [4.56, 6.68, 9.61], [2.03, 6.63, 9.62], [3.41, 4.54, 9.65], [5.17, 7.9, 11.74], [4.78, 5.55, 11.79], [2.72, 7.16, 11.86], [2.07, 2.36, 10.06]], "top_of_the_easiest_route_A": [[2.48, 4.38, 21.23], [2.49, 1.46, 21.23], [-0.05, 2.93, 21.23], [1.62, 0.02, 22.7], [4.19, 1.46, 22.7], [1.63, 2.9, 22.7], [-0.05, 8.76, 21.23], [-0.04, 5.84, 21.23], [-2.58, 7.31, 21.23], [-0.9, 4.4, 22.7], [1.66, 5.84, 22.7], [-0.9, 7.28, 22.7], [5.01, 8.76, 21.23], [5.01, 5.84, 21.23], [2.48, 7.31, 21.23], [4.15, 4.4, 22.7], [6.72, 5.84, 22.7], [4.15, 7.28, 22.7], [0.8, 1.46, 24.98], [-0.38, 3.5, 25.01], [2.15, 3.8, 25.01], [3.15, 1.46, 25.01], [-1.73, 5.84, 24.98], [-2.91, 7.88, 25.01], [-0.38, 8.18, 25.01], [0.62, 5.84, 25.01], [3.32, 5.84, 24.98], [2.14, 7.88, 25.01], [4.68, 8.18, 25.01], [5.68, 5.84, 25.01], [1.64, 0.01, 14.09], [4.13, 1.5, 13.94], [1.61, 2.97, 14.02], [2.47, 4.41, 15.48], [2.48, 1.5, 15.48], [-0.06, 2.94, 15.5], [1.63, 0.02, 16.93], [4.16, 1.48, 16.9], [1.63, 2.94, 16.91], [5.0, 0.01, 18.35], [2.48, 1.48, 18.36], [-0.05, 2.93, 18.36], [1.64, 0.01, 19.81], [4.16, 1.47, 19.8], [1.64, 2.93, 19.81], [-0.91, 4.41, 14.03], [1.64, 5.91, 14.01], [-0.92, 7.32, 14.04], [-0.06, 8.78, 15.51], [-0.06, 5.86, 15.49], [-2.6, 7.31, 15.47], [-0.9, 4.4, 16.91], [1.63, 5.86, 16.91], [-0.9, 7.31, 16.92], [2.48, 4.39, 18.36], [-0.05, 5.85, 18.36], [-2.58, 7.31, 18.36], [-0.89, 4.39, 19.81], [1.64, 5.85, 19.81], [-0.89, 7.31, 19.81], [4.15, 4.41, 14.02], [6.71, 5.86, 14.04], [4.16, 7.3, 13.99], [4.99, 8.78, 15.46], [5.01, 5.85, 15.49], [2.49, 7.31, 15.5], [4.16, 4.4, 16.91], [6.69, 5.86, 16.92], [4.16, 7.32, 16.91], [7.53, 4.39, 18.37], [5.0, 5.85, 18.36], [2.48, 7.31, 18.36], [4.16, 4.39, 19.8], [6.69, 5.85, 19.81], [4.16, 7.31, 19.8], [2.06, 0.66, 1.36], [0.86, 2.87, 1.35], [3.35, 2.88, 1.35], [4.6, 0.73, 1.37], [3.37, -0.08, 3.42], [2.12, 2.11, 3.41], [-0.42, 2.12, 3.42], [0.84, -0.09, 3.41], [0.86, 1.34, 5.44], [-0.41, 3.54, 5.48], [2.13, 3.54, 5.48], [3.4, 1.36, 5.48], [2.15, 0.58, 7.49], [0.87, 2.75, 7.48], [3.47, 2.81, 7.5], [4.66, 0.6, 7.62], [3.36, -0.15, 9.67], [2.25, 2.07, 9.43], [-0.42, 1.98, 9.54], [0.92, -0.23, 9.48], [2.87, 3.17, 11.7], [-0.68, 3.2, 11.76], [-0.47, 5.04, 1.36], [-1.67, 7.25, 1.36], [0.82, 7.26, 1.35], [2.07, 5.11, 1.37], [0.84, 4.29, 3.41], [-0.42, 6.48, 3.42], [-2.94, 6.51, 3.43], [-1.7, 4.3, 3.44], [-1.67, 5.73, 5.5], [-2.91, 7.94, 5.48], [-0.4, 7.9, 5.48], [0.86, 5.7, 5.47], [-0.39, 4.95, 7.54], [-1.64, 7.14, 7.58], [0.88, 7.1, 7.5], [2.15, 4.95, 7.58], [0.88, 4.08, 9.57], [-0.33, 6.35, 9.6], [-2.9, 6.36, 9.79], [-1.63, 4.22, 9.65], [0.09, 7.7, 11.7], [1.1, 4.88, 11.76], [-1.16, 5.66, 11.77], [-2.41, 7.64, 11.85], [4.59, 5.04, 1.37], [3.39, 7.25, 1.36], [5.87, 7.26, 1.36], [7.13, 5.11, 1.36], [5.9, 4.31, 3.42], [4.63, 6.49, 3.44], [2.11, 6.49, 3.43], [3.37, 4.31, 3.43], [3.39, 5.73, 5.51], [2.13, 7.9, 5.48], [4.64, 7.93, 5.51], [5.92, 5.74, 5.48], [4.71, 5.0, 7.59], [3.39, 7.15, 7.6], [5.91, 7.18, 7.55], [7.2, 4.95, 7.51], [6.01, 4.15, 9.65], [4.65, 6.47, 9.71], [2.13, 6.34, 9.71], [3.51, 4.23, 9.62], [4.59, 8.6, 11.78], [5.84, 5.5, 11.68], [3.47, 5.53, 11.75], [2.42, 7.62, 11.84], [1.14, 1.3, 11.62]]}, "notes_on_the_results": {"doubts": ["For Hf in place of Cu, with one Cu vacancy, at the interface: its highest hop along [-101] moves 8 atoms at once, by 9.8 Å in all, in a cell only 8.8 Å wide, so its barrier may depend on that width.", "For Hf in place of Cu, with one Cu vacancy, at the interface: its highest hop along [1-21] moves 8 atoms at once, by 9.8 Å in all, in a cell only 8.8 Å wide, so its barrier may depend on that width."]}, "run_times": ["search for forms and paths on the learned potential PET-MAD, 22 runs (107 to 148 atoms): 2 to 3,317 s each on 8 vCPUs (AMD EPYC, Intel Xeon).", "search for forms and paths on the learned potential PET-MAD, 3 runs (146 to 148 atoms): 33 to 2,836 s each on 16 vCPUs (AMD EPYC).", "force constants on the learned potential PET-MAD, from which DFT's optimiser starts, 15 runs (146 to 148 atoms): 38 to 731 s each on 8 vCPUs (AMD EPYC, Intel Xeon).", "r²SCAN relaxations of forms, paths and saddles in the DFT code, 21 runs (146 to 148 atoms): 11 to 210 s each on one H100.", "r²SCAN single point, with a search for lower electronic states, in the DFT code, 18 runs (107 to 147 atoms): 38 to 139 s each on one H100.", "PBEsol stresses of the perfect crystal, for its lattice, in the DFT code (1 atoms): 4 s on 16 vCPUs (AMD EPYC).", "PBEsol single point, with a search for lower electronic states, in the DFT code, 10 runs (107 to 147 atoms): 22 to 42 s each on one H100.", "RPBE stresses of the perfect crystal, for its lattice, in the DFT code (1 atoms): 5 s on 16 vCPUs (AMD EPYC).", "RPBE single point, with a search for lower electronic states, in the DFT code, 10 runs (107 to 147 atoms): 24 to 37 s each on one H100.", "r²SCAN single point, with a search for lower electronic states, in the DFT code (147 atoms): 59 s on one H200.", "PBEsol single point, with a search for lower electronic states, in the DFT code (147 atoms): 34 s on one H200.", "RPBE single point, with a search for lower electronic states, in the DFT code (147 atoms): 35 s on one H200.", "r²SCAN relaxations of forms, paths and saddles in the DFT code, 5 runs (107 to 108 atoms): 238 to 561 s each on 8 vCPUs (AMD EPYC 9755)."]}